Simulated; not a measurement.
{"formula": "Li2ZnSnSe4", "space_group": "Pc", "property": "the band gap as a Kohn–Sham gap plus an explicit derivative discontinuity", "method": {"name": "the GLLB-SC potential, starting from the crystal as relaxed in r²SCAN", "program": "GPAW 26.7.0", "run_in": "GLLB-SC", "in_general": "Kuisma and colleagues' potential (2010) models exact exchange, and jumps when an electron is added. It runs self-consistently on the ground state's structure, in any antiferromagnetic order, without spin–orbit coupling. Against measured gaps (Tran and Blaha's list, 2017), at measured cells, ours err by 0.35 eV without bias for 29 common s–p semiconductors. They average 0.8 eV too high for 19 wide-gap insulators, and 0.9 too low for four copper(I) compounds. GPAW gives the levels and the discontinuity, and our own scripts find the band edges. Any check in JDFTx uses pseudopotentials from an atomic solver of our own, since it can't read GPAW's files."}, "values": {"band_gap_in_GLLB-SC_in_eV": 2.95, "excess_of_the_least_direct_gap_over_the_band_gap_in_GLLB-SC_in_eV": 0}, "structure": {"cell": {"a": 6.732, "b": 7.068, "c": 10.738, "beta": 128.78}, "sites": [["Li", "2a", 0, 0.1598, 0], ["Li", "2a", 0.2534, 0.335, 0.755], ["Zn", "2a", 0.7475, 0.3249, 0.2509], ["Sn", "2a", 0.4995, 0.1729, 0.5028], ["Se", "2a", 0.1166, 0.1822, 0.4982], ["Se", "2a", 0.382, 0.3277, 0.2515], ["Se", "2a", 0.6275, 0.1673, 0.0086], ["Se", "2a", 0.8689, 0.3455, 0.7507]], "relaxed_in": "r²SCAN", "starting_structure": "a measured one from the Crystallography Open Database"}, "notes_on_the_results": {"notes": ["Band gap in GLLB-SC, by GPAW, on the structure that r²SCAN gave: 2.95 eV, direct, at Γ.", "The Kohn–Sham levels lie 2.06 eV apart, and the derivative discontinuity raises the empty ones by 0.89 eV.", "Band gap in r²SCAN itself, by our DFT code in the ground state: 2.07 eV, direct, at Γ."]}, "run_times": {"this_calculation": ["GPAW, GLLB-SC ground state and band-edge search (16 atoms, 36 k-points): 5.5 min on 16 vCPUs (Intel Xeon)."]}}